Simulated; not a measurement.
{"formula": "K2Cd2O3", "space_group": "P2_1/c", "property": "spin–orbit splittings at the band edges", "method": {"name": "r²SCAN with spin–orbit coupling", "program": "dft", "known_error": "In our tests on 11 semiconductors with no atom heavier than tellurium, r²SCAN's split-off energies were typically 5% under the measured ones (in Carrier and Wei, arXiv:cond-mat/0403409), while its gaps are usually too narrow, and its spin splittings have had only one test against measurement (Sakano et al., arXiv:1205.3005)."}, "notes": ["The bands, and so the gap, were made self-consistent with spin–orbit coupling, with no atom moved.", "The crystal has an inversion, which with time reversal keeps every level twofold, so no band's spins are split.", "The remaining notes are on the crystal's structure and ground state.", "The gap of an oxide of Zn, Cd, In or tetravalent Sn in r²SCAN is often half the real one."], "structure": {"cell": {"a": 6.423, "b": 6.629, "c": 6.768, "beta": 117.88}, "sites": [["K", "4e", 0.1596, 0.1546, 0.4118], ["Cd", "4e", 0.3386, 0.6262, 0.5773], ["O", "2a", 0, 0, 0], ["O", "4e", 0.3704, 0.5986, 0.2626]], "relaxed_in": "r²SCAN", "starting_structure": "a measured one from the Crystallography Open Database"}, "values": {"r²SCAN_gap_without_the_coupling_eV": 1.07, "r²SCAN_gap_with_the_coupling_eV": 1.07, "valence_top_at": "Γ", "conduction_bottom_at": "Γ", "valence_spin_splitting_meV": 0, "valence_spin_splitting_coefficient_α_eV_Å": 0, "conduction_spin_splitting_meV": 0, "conduction_spin_splitting_coefficient_α_eV_Å": 0}, "ground_state": {"method": "r²SCAN", "program": "dft", "energy_above_hull_meV_per_atom": 0, "magnetic_order": "none"}, "notes_on_the_results": {"notes": ["Without the coupling, neither edge is a threefold level that lies clear of the other bands, so no split-off energy is given."]}, "run_times": {"this_property": ["r²SCAN+SOC single point with band energies (14 atoms, 36 k-points, with a search for the band edges over many further k-points): 15 s on 16 vCPUs (AMD EPYC)."]}}